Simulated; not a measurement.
{"formula": "ScTi", "space_group": "Pbcm", "property": "Bader charges", "method": {"name": "r²SCAN, with Bader's analysis of the density", "program": "our DFT code", "known_error": "In our tests on over 100 crystals, our DFT code's and VASP's mean charges of an element differed by 0.01 e in the median, and by about 0.3 e at most, in perchlorates, where our DFT code's match a calculation with all the electrons."}, "notes": ["A Bader charge is not an oxidation state: in a salt it's usually smaller, and in an alloy it also counts how the atoms share the space.", "Our own script averages the atoms' charges, and gives any maximum of the density on a bond between two like atoms of a non-metal or metalloid to those atoms.", "Electrons between the atoms, as in an electride, count as an atom's unless the density has a maximum there.", "The remaining notes are on the crystal's structure and ground state.", "r²SCAN can give a metal moments that are too large, or that the real one lacks, and can choose the wrong order."], "structure": {"cell": {"a": 7.242, "b": 4.931, "c": 4.812}, "sites": [["Sc", "4d", 0.1646, 0.0177, 0.25], ["Ti", "4d", 0.4129, 0.5616, 0.25]], "relaxed_in": "r²SCAN", "starting_structure": "a calculated one from the Open Quantum Materials Database"}, "values": {"mean_charges_e": {"Sc": 0.98, "Ti": -0.98}, "mean_basin_volumes_Å3": {"Sc": 17.0, "Ti": 26.0}}, "ground_state": {"method": "r²SCAN", "program": "our DFT code", "energy_above_hull_meV_per_atom": 46, "magnetic_order": "antiferromagnetic"}, "run_times": {"this_property": ["Our DFT code, r²SCAN single point with Bader charges (8 atoms, 490 k-points, spin-polarised): 60 s on 16 vCPUs (AMD EPYC)."]}}